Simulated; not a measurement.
{"formula": "CeYbSe3", "space_group": "Cmcm", "property": "plasma frequency and Fermi velocity", "method": {"name": "r²SCAN+rVV10", "program": "The DFT code and BoltzTraP2 26.3.1", "known_error": "In our tests on 28 metals, its plasma frequencies missed the measured ones by 13% in the median and were mostly too high, most of all in the magnets Fe and FeSn, at 1.7 and 2.6 times the measured."}, "notes": ["BoltzTraP2 interpolated the bands from 333 irreducible k-points. The sums over the Fermi surface are at 300 K, without spin–orbit coupling, averaged over magnetic domains. The plasma frequency is Drude's, unscreened. All electrons are taken to have one mean free path λ, which isn't calculated. Correlations that make electrons heavier are left out.", "These are the figures of the magnetic order that is given, and can change much with that order.", "Where Ce's 4f states lie at the Fermi level, their correlation can make the real velocity and plasma frequency far lower.", "The remaining notes are on the crystal's structure and ground state.", "r²SCAN leaves the 4f electron of trivalent Ce at the Fermi level, which can make an insulator a metal. A partly filled 4f shell has several states in r²SCAN, and a calculation can end in one that is up to 0.1 eV per atom above the lowest. r²SCAN binds trivalent Yb too weakly, by about 0.6 eV for each Yb atom beyond its usual error, and divalent YbCl₂ by 0.4, in our tests against measurement. It also puts Yb's filled 4f levels too high, which narrows the gap of a compound of divalent Yb or closes it.", "r²SCAN+rVV10 can give a metal moments that are too large, or that the real one lacks, and can choose the wrong order."], "caution": "The crystal's structure or ground state is in some doubt; see the notes after the results.", "structure": {"cell": {"a": 4.026, "b": 13.192, "c": 9.843}, "sites": [["Ce", "4c", 0, 0.2508, 0.25], ["Yb", "4a", 0, 0, 0], ["Se", "4c", 0, 0.9083, 0.25], ["Se", "8f", 0, 0.3548, 0.5666]], "relaxed_in": "r²SCAN+rVV10", "starting_structure": "a measured one from the Crystallography Open Database"}, "values": {"plasma_frequency_eV": 0.47, "rms_fermi_velocity_1e5_m_per_s": 0.34, "resistivity_times_mean_free_path_1e-16_ohm_m2": 93.4, "lowest_plasma_frequency_eV": 0.31, "highest_plasma_frequency_eV": 0.63, "resistivity_times_mean_free_path_along_best_axis_1e-16_ohm_m2": 58.7, "resistivity_times_mean_free_path_along_worst_axis_1e-16_ohm_m2": 192}, "ground_state": {"method": "r²SCAN+rVV10", "program": "dft", "energy_above_hull_meV_per_atom": 11, "magnetic_order": "antiferromagnetic"}, "notes_on_the_results": {"notes": ["The plasma frequency is 0.63 eV along b, 0.41 along c and 0.31 along a, with a root mean square of 0.47. On their own k-mesh, these sums have 1.91 states per eV and atom at the Fermi level.", "The resistivity times λ is 58.7 × 10⁻¹⁶ Ω m² along b, 101 along c and 192 along a, with a harmonic mean of 93.4.", "The remaining notes are on the crystal's structure and ground state.", "One compound that might be among its lowest competing phases, Ce₄Yb₁₁Se₂₂ (from the Materials Project, space group C2/m, with 37 atoms in its primitive cell), went uncalculated, so the energy above the hull may be too low.", "In its magnetic order, a distortion strains the crystal by up to 0.2% and shifts atoms by up to 0.02 Å, which is averaged out in the structure that is given.", "With an open 4f shell on Yb, the crystal may really have a gap: in our tests r²SCAN left none in NaYbS₂, to which HSE06 gave 2.2 eV.", "A further run with spin–orbit coupling ended with markedly other moments than the ground state's, which may or may not be the coupling's doing."]}, "run_times": {"this_property": ["r²SCAN+rVV10 single point with band energies, with its SCF unconverged, 12 runs (20 atoms, 200 k-points, spin-polarised): from 8.4 min to 18 min (both of those: bands at 50 k-points) on 16 vCPUs (AMD EPYC), summing to 2.5 h.", "r²SCAN+rVV10 single point with band energies, 6 runs (20 atoms, 200 k-points, spin-polarised): from 40 min (bands at 166 k-points) to 59 min (bands at 320 k-points) on 32 vCPUs (AMD EPYC), summing to 4.5 h.", "BoltzTraP2, band interpolation and Boltzmann transport, 3 runs (20 atoms, 14 bands): from 3 s (333 irreducible k-points) to 4 s (126 irreducible k-points) on 4 vCPUs (AMD EPYC), summing to 11 s.", "Together these used 186 vCPU-hours."]}}